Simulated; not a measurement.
{"formula": "NbO2", "space_group": "I4_1/a", "property": "core-level binding energy in X-ray photoemission", "of": {"line": "Nb 3d5/2"}, "method": {"name": "HSE06 without the valence electrons' spin–orbit coupling, with a core electron taken out of one atom in a supercell of 96 atoms, and the valence electrons relaxed (ΔSCF)", "program": "dft", "known_error": "In our tests without moments, this calculation in HSE06 put 15 measured lines of elements past Ti too low by 0.4 to 2.8 eV, so only differences between one element's crystals should be set against measurements."}, "notes": ["The hole leaves the supercell charged. The DFT code adds 0.20 eV for its periodic images, with the electrons' permittivity of 9.6 to 9.8 that it gives in r²SCAN.", "Counted from the valence band's top, an energy tells as much of that top as of the atom's charge, and a spectrum that is counted from the Fermi level would lie higher.", "The sites of Nb are numbered as the structure lists them, and a value without a site is the mean over its atoms.", "The energies are the calculation's own, with no measured line to set their scale. In the supercell, the DFT code's search for a lower state of the electrons was off. Satellites, vibrations and surfaces are left out."], "structure": {"origin_choice": 2, "cell": {"a": 13.728, "c": 5.99}, "sites": [["Nb", "16f", 0.114, 0.1245, 0.4736], ["Nb", "16f", 0.1251, 0.3845, 0.2205], ["O", "16f", 0.0127, 0.3743, 0.9899], ["O", "16f", 0.0258, 0.3757, 0.5031], ["O", "16f", 0.125, 0.0129, 0.2573], ["O", "16f", 0.125, 0.0239, 0.7486]], "relaxed_in": "r²SCAN", "starting_structure": "a measured one from the Crystallography Open Database"}, "values": {"binding_energy_from_the_valence_band_top_eV": 203.6, "binding_energy_from_the_valence_band_top_by_site_eV": {"Nb1": 203.64, "Nb2": 203.55}, "counted_from": "the valence band's top"}, "ground_state": {"method": "r²SCAN", "program": "dft", "energy_above_hull_meV_per_atom": 0, "magnetic_order": "none"}, "notes_on_the_results": {"notes": ["The same calculation in plain r²SCAN gives a mean of 205.14 eV. Part of that difference is the core's own, and alike in all of the element's crystals.", "The remaining notes are on the crystal's structure and ground state.", "At its size, the gap in r²SCAN is typically 20 to 40% too narrow, by our tests, and can be under half the real one."]}, "run_times": {"this_property": ["HSE06 single point (48 atoms, 16 k-points): 86 s on 16 vCPUs (AMD EPYC).", "r²SCAN DFPT permittivity and Born charges with their ground state (48 atoms, 81 k-points, 81-point k-mesh for the density and further k-points of its own for the field's response): 63 s on 16 vCPUs (AMD EPYC).", "pydefect, image-charge correction: 2 s on 4 vCPUs (AMD EPYC).", "HSE06 ΔSCF core-level binding energy from a ground state and a spin-polarised core-hole run, 2 runs (96 atoms, 8 k-points): 99 min to 2.0 h each on 32 vCPUs (Intel Xeon).", "r²SCAN single point (48 atoms, 16 k-points): 23 s on 4 vCPUs (AMD EPYC).", "r²SCAN ΔSCF core-level binding energy from a ground state and a spin-polarised core-hole run, 2 runs (96 atoms, 8 k-points): 4.0 min each on 16 vCPUs.", "Together these used 120 vCPU-hours."]}}